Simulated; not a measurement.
{"formula": "Cu5Au6Ga", "space_group": "P2/m", "property": "orbital make-up of the electronic states", "method": {"name": "r²SCAN, with Löwdin's projections of the states", "program": "our DFT code", "known_error": "In our tests on 61 crystals, our DFT code and VASP agreed within 0.05 eV on a centre and 1 point on a share nine times in ten, but another choice of orbitals often changes a share by 10 to 60% of itself, and typically moves a centre by 0.1 eV, or by 0.3 for an early metal's d and 0.7 for a metal's p."}, "notes": ["Our DFT code projects the states on free atoms' orbitals, made orthogonal by Löwdin's method, and our own script averages over energy, so counts and shares are approximate.", "A shell's centre is the mean energy of the middle 80% of its filled states, over all its element's atoms, and its marks are the means around their 10% and 90% points. Its count includes its share of the bonds, so a formally empty shell has one too.", "Energies are from the Fermi level, and states are counted down to −12 eV, or −17 for Ga 4s and Ga 4p. A shell may have gaps between its marks, so its centre is a mean and needn't be a level. Weight in a distant band can pull a mark far out, and the centre too.", "Densities of states are of both spins, and are converged to about 5%, except beside narrow peaks and in dips. Those at the Fermi level are averaged over about 0.1 eV, so beside a steep edge they take in its tail.", "These states are calculated without spin–orbit coupling, which would split Au 5d."], "caution": "Some of these results are doubtful; see the notes after them.", "values": {"filled_shells": {"Cu 3d": {"electrons_per_atom": 9.8, "centre_eV": -2.53, "lower_mark_eV": -4.5, "upper_mark_eV": -1.8}, "Au 5d": {"electrons_per_atom": 9.7, "centre_eV": -4.95, "lower_mark_eV": -6.6, "upper_mark_eV": -2.5}, "Ga 4s": {"electrons_per_atom": 1.4, "centre_eV": -7.26, "lower_mark_eV": -10.0, "upper_mark_eV": -1.2}, "Ga 4p": {"electrons_per_atom": 2.7, "centre_eV": -4.44, "lower_mark_eV": -7.8, "upper_mark_eV": -0.6}}, "states_at_the_fermi_level_per_eV_per_atom": 0.28, "mean_states_per_eV_per_atom_in_ranges_from_the_fermi_level": {"−1.5 to 0 eV": 0.34, "−0.3 to 0 eV": 0.3, "0 to 0.3 eV": 0.28, "0 to 1.5 eV": 0.26}, "shares_at_the_fermi_level_percent": {"Au 5d": 16, "Cu 3d": 15, "Ga 4p": 13, "Ga 4s": 3, "the rest": 53}, "states_at_the_fermi_level_per_eV_per_atom_of_its_element": {"Cu 3d": 0.1, "Au 5d": 0.088, "Ga 4s": 0.12, "Ga 4p": 0.42}}, "structure": {"cell": {"a": 4.563, "b": 5.776, "c": 7.055, "beta": 107.11}, "sites": [["Cu", "1a", 0, 0, 0], ["Cu", "2m", 0.2659, 0, 0.6628], ["Cu", "2n", 0.2654, 0.5, 0.659], ["Au", "2j", 0.5, 0.2481, 0], ["Au", "4o", 0.2242, 0.2487, 0.3324], ["Ga", "1b", 0, 0.5, 0]], "relaxed_in": "r²SCAN", "starting_structure": "a calculated one from the Alexandria database"}, "ground_state": {"method": "r²SCAN", "program": "our DFT code", "energy_above_hull_meV_per_atom": 13, "magnetic_order": "none"}, "notes_on_the_results": {"notes": ["Within 1.5 eV of the Fermi level the density of states, per eV and atom and averaged over about 0.1 eV, is highest (0.52) at the lower end of that range. Within 1.5 eV of the Fermi level it is lowest (0.24) at the upper end of that range.", "The rest of the states lies in shells that aren't named, such as most elements' outer s, or in no orbital, as between the atoms. At the Fermi level it is so large that the named shells are a poor description. Most metals' empty p shells aren't projected on, so their neighbours' counts and shares take in part of that weight."]}, "run_times": {"this_property": ["Our DFT code, r²SCAN single point with density of states (12 atoms, 288 k-points, 1,800-point k-mesh for the density of states): 59 s on 16 vCPUs (AMD EPYC)."]}}